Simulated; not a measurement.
{"formula": "TaCoGe", "space_group": "F-43m", "property": "band gap under pressure", "method": {"name": "r²SCAN, from cells of slightly less and more volume with the shape and atoms relaxed, at 0 K", "program": "dft", "known_error": "In our tests of r²SCAN on nine mostly stiff crystals without moments, the gap's dE/d ln V was on average 1.0 eV from the measured one and its dE/dP 7 meV per GPa, though a soft crystal's error per GPa can be many times that."}, "notes": ["The slopes leave out spin–orbit coupling, which can change them.", "The remaining notes are on the crystal's structure and ground state.", "In an intermetallic compound, boride, carbide or silicide of a transition metal, the gap in r²SCAN can be too wide as well as too narrow."], "caution": "Some of these results are doubtful; see the notes after them.", "values": {"gap_slope_with_pressure_meV_per_GPa": 4.4, "gap_slope_with_log_volume_eV": -0.91, "least_direct_gap_slope_with_log_volume_eV": -0.91, "hydrostatic_bulk_modulus_GPa": 206}, "structure": {"cell": {"a": 5.663}, "sites": [["Ta", "4a", 0, 0, 0], ["Co", "4c", 0.25, 0.25, 0.25], ["Ge", "4b", 0.5, 0.5, 0.5]], "relaxed_in": "r²SCAN", "starting_structure": "a calculated one from the Alexandria database"}, "ground_state": {"method": "r²SCAN", "program": "dft", "energy_above_hull_meV_per_atom": 0, "band_gap_eV": 1.39, "band_gap_with_spin_orbit_eV": 1.36, "magnetic_order": "none"}, "notes_on_the_results": {"notes": ["With 2% less and more volume (steps of 0.02 in ln V), and the shape and atoms relaxed, the pressure changes by +4.30 and −3.94 GPa, which is a bulk modulus of 206 GPa.", "The r²SCAN gap changes by +18 meV when squeezed and by −18 meV when stretched, so dE/d ln V is −0.91 eV and dE/dP is 4.4 meV per GPa.", "The least direct gap changes by +17 meV when squeezed and by −19 meV when stretched, so its dE/d ln V is −0.91 eV and its dE/dP is 4.4 meV per GPa.", "A slope of under 1 eV in the volume is within the method's error, so even its sign is unsure."]}, "run_times": {"this_property": ["r²SCAN relaxation in a fixed cell, 3 runs (3 atoms, 9×9×9 k-mesh, 1 step): 6 s each on 4 vCPUs (Intel Xeon), summing to 18 s.", "r²SCAN single point with band energies, 3 runs (3 atoms, 6×6×6 k-mesh, bands at 35 k-points): 5 s each on 4 vCPUs (Intel Xeon), summing to 15 s.", "Together these used 2.2 vCPU-minutes."]}}